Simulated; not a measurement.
{"formula": "Li2SnS3", "space_group": "C2/c", "property": "dielectric response", "method": {"name": "r²SCAN perturbation theory, at 0 K", "program": "dft", "known_error": "In our tests against measurements, in r²SCAN, electronic permittivities of main-group and closed-shell compounds were typically 4% too high (65 crystals), and static ones from 20 to 40 were 16% off (20, mostly measured at room temperature)."}, "notes": ["The indices and the reflectance, at normal incidence, hold well below the gap and above the vibrations, and the polarisability is by Clausius and Mossotti's relation. A single permittivity is a mean over directions, and the single index and the reflectance follow from the mean electronic permittivity. The principal indices are listed lowest first, and the birefringence is their spread.", "Tensors have x along a and y in the plane of a and b, and a Born tensor is that of the atom at its site's listed position, with a row for each direction of the field. An element's sites are numbered in the structure's order.", "The listed frequencies are harmonic, at Γ and transverse, with each degenerate set given once. Stability away from Γ wasn't calculated.", "The values leave out spin–orbit coupling.", "The remaining notes are on the crystal's structure and ground state.", "The crystal lies 8 meV per atom above another structure of this formula, one built by analogy with a form of Li₂SnSe₃, in space group Cc.", "A real form can lie above another if it is made at high pressure or temperature. DFT can also misrank two forms, as r²SCAN puts rutile above anatase, and hcp Co above bcc.", "The gap in r²SCAN is typically 20 to 30% too narrow, by our tests."], "caution": "Some of these results are doubtful; see the notes after them.", "values": {"static_permittivity": 21.1, "electronic_permittivity": 6.05, "ionic_permittivity": 15.0, "refractive_index": 2.46, "principal_refractive_indices": [2.334, 2.52, 2.521], "birefringence": 0.187, "reflectance_below_the_gap": 0.178, "electronic_polarisability_Å3_per_formula_unit": 16.4, "static_permittivity_tensor": [[22.3, 0, -0.5], [0, 23.4, 0], [-0.5, 0, 17.6]], "electronic_permittivity_tensor": [[6.36, 0, -0.01], [0, 6.35, 0], [-0.01, 0, 5.45]], "born_charges_e": [{"site": "Li1", "mean": 1.43, "tensor": [[1.38, 0.22, 0.06], [0.22, 1.13, -0.12], [0.02, -0.04, 1.77]]}, {"site": "Li2", "mean": 1.12, "tensor": [[1.37, 0, 0], [0, 1.36, 0], [0, 0, 0.63]]}, {"site": "Li3", "mean": 1.43, "tensor": [[1.2, 0.11, -0.03], [0.11, 1.32, -0.05], [-0.01, -0.03, 1.76]]}, {"site": "Sn1", "mean": 4.01, "tensor": [[4.61, 0, -0.02], [0, 4.62, 0], [0, 0, 2.81]]}, {"site": "Sn2", "mean": 4.01, "tensor": [[4.61, 0, 0.01], [0, 4.62, 0], [-0.03, 0, 2.81]]}, {"site": "S1", "mean": -2.24, "tensor": [[-1.96, 0.05, 0.21], [-0.01, -2.82, -0.01], [0.37, 0, -1.93]]}, {"site": "S2", "mean": -2.25, "tensor": [[-2.63, -0.38, -0.11], [-0.38, -2.18, 0.19], [-0.17, 0.3, -1.93]]}, {"site": "S3", "mean": -2.23, "tensor": [[-2.59, -0.35, -0.09], [-0.41, -2.19, 0.17], [-0.18, 0.31, -1.91]]}], "infrared_active_frequencies_cm-1": [92, 121, 125, 132, 138, 144, 147, 149, 150, 150, 168, 170, 174, 176, 200, 206, 210, 213, 214, 227, 230, 230, 240, 246, 252, 264, 265, 282, 284, 295, 295, 300, 310, 311, 351, 384], "permittivity_that_each_adds": [0.03, 0.27, 0.0, 0.39, 0.0, 0.19, 2.19, 1.45, 0.6, 0.04, 1.25, 1.09, 1.15, 0.24, 0.35, 0.93, 0.16, 0.0, 1.13, 1.01, 0.82, 0.02, 1.0, 0.27, 0.14, 0.08, 0.12, 0.02, 0.0, 0.0, 0.05, 0.01, 0.02, 0.0, 0.02, 0.0], "other_optical_frequencies_cm-1": [49, 51, 89, 92, 124, 128, 143, 144, 151, 155, 156, 180, 181, 187, 194, 208, 212, 228, 231, 239, 242, 247, 252, 261, 265, 268, 284, 290, 295, 308, 310, 311, 355], "highest_polar_longitudinal_frequency_cm-1": 384}, "structure": {"cell": {"a": 6.42, "b": 11.128, "c": 12.447, "beta": 99.88}, "sites": [["Li", "4c", 0.25, 0.25, 0], ["Li", "4e", 0, 0.5827, 0.25], ["Li", "8f", 0.2432, 0.0852, 0.5], ["Sn", "4e", 0, 0.2501, 0.25], ["Sn", "4e", 0, 0.9165, 0.25], ["S", "8f", 0.1119, 0.0828, 0.1306], ["S", "8f", 0.1346, 0.4079, 0.1287], ["S", "8f", 0.1351, 0.2424, 0.6305]], "relaxed_in": "r²SCAN", "starting_structure": "a measured one from the Crystallography Open Database"}, "ground_state": {"method": "r²SCAN", "program": "dft", "energy_above_hull_meV_per_atom": 8, "magnetic_order": "none"}, "notes_on_the_results": {"notes": ["The k-mesh may be coarse for the vibrations. It wasn't refined further, since a small error in their forces would change the static permittivity by under 4%.", "Of the 15.0 that the ions add to the mean permittivity, 2.19 comes from the vibration at 147 cm⁻¹ (kinetic energy 80% Li and 18% S), 1.45 from that at 149 cm⁻¹ (54% S, 29% Sn and 17% Li) and 1.25 from that at 168 cm⁻¹ (90% Li). The lowest vibration that adds 0.1 or more is at 121 cm⁻¹ (66% S, 19% Li and 15% Sn), and adds 0.27. The polar vibrations' mean frequency, weighted by what each adds and taken over inverse squares, is 174 cm⁻¹.", "The lowest optical vibration's kinetic energy is 59% Sn and 39% S, and the highest one's 86% Li and 14% S.", "The structure's symmetry forbids piezoelectricity."]}, "run_times": {"this_property": ["r²SCAN DFPT Γ-point phonons, permittivity and Born charges with their ground state (24 atoms, 40 k-points, further k-points of its own for the field's response): 80 s on 16 vCPUs (AMD EPYC)."]}}